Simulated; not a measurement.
{"formula": "La3Ag2Al9", "space_group": "Immm", "property": "Bader charges", "method": {"name": "r²SCAN, with Bader's analysis of the density", "program": "our DFT code", "known_error": "In our tests on over 100 crystals, our DFT code's and VASP's mean charges of an element differed by 0.01 e in the median, and by about 0.3 e at most, in perchlorates, where our DFT code's match a calculation with all the electrons."}, "notes": ["Sites are numbered by element in the order of the structure's list, and are given only where an element's atoms differ by 0.05 e or more.", "A Bader charge is not an oxidation state: in a salt it's usually smaller, and in an alloy it also counts how the atoms share the space.", "Our own script averages the atoms' charges, and gives any maximum of the density on a bond between two like atoms of a non-metal or metalloid to those atoms.", "Electrons between the atoms, as in an electride, count as an atom's unless the density has a maximum there."], "structure": {"cell": {"a": 4.471, "b": 10.207, "c": 12.949}, "sites": [["La", "2a", 0, 0, 0], ["La", "4i", 0, 0, 0.3132], ["Ag", "4h", 0, 0.2193, 0.5], ["Al", "2d", 0.5, 0, 0.5], ["Al", "8l", 0, 0.276, 0.1298], ["Al", "8l", 0, 0.3679, 0.3344]], "relaxed_in": "r²SCAN", "starting_structure": "a calculated one from the Alexandria database"}, "values": {"mean_charges_e": {"La": 1.28, "Ag": -1.42, "Al": -0.11}, "charges_of_unlike_sites_e": {"Al1": -0.15, "Al2": -0.06, "Al3": -0.15}, "mean_basin_volumes_Å3": {"La": 23.1, "Ag": 25.3, "Al": 19.5}}, "ground_state": {"method": "r²SCAN", "program": "our DFT code", "energy_above_hull_meV_per_atom": 54, "magnetic_order": "none"}, "run_times": {"this_property": ["Our DFT code, r²SCAN single point with Bader charges (14 atoms, 288 k-points): 9 s on 16 vCPUs (AMD EPYC)."]}}